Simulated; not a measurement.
{"material": "amorphous Si₂N₂O", "defect": "Sc in place of Si", "method": "These results are calculated by density functional theory, in the hybrid HSE06 unless a key names another functional. The film is modelled by 6 periodic cells, with no surface, which were chosen from 32 for a low energy, a wide gap and few dangling bonds. First the learned potential PET-MAD-S 1.6 quenched 1 from the melt at about 60 K/ps, with springs to keep hot anions from pairing; learned NEP potentials quenched 5 from the melt at about 4 K/ps and a chosen density, with springs against gas molecules, and the learned PET-MAD-S 1.6 annealed those. r²SCAN then aged each by keeping whichever of over 100 local disturbances lowered it, and r²SCAN+rVV10 relaxed it to zero stress. Plain r²SCAN then relaxed its atoms once more. Each site is a random Si atom of a cell. The film only relaxes about the defect, and isn't melted or annealed with it, so an impurity that was there during growth may be bonded otherwise. Our plane-wave PAW DFT code relaxed each charge at fixed volume and spin, first in r²SCAN (500 eV) from distorted starts and from the neighbouring charges' structures, and then in HSE06 (450 eV) from the best of those, at the k-point (¼, ¼, ¼), with Γ too for the band edges. Spin–orbit coupling and zero-point motion are left out. Charged cells have Kumagai and Oba's correction, and vertical levels that of Gake et al., both in our own code, with the film's dielectric constants from perturbation theory in r²SCAN, at Γ in one to three of its cells.", "known_error": "In our tests, mostly on vacancies, H and main-group guests in oxides and nitrides, a site's thermodynamic level in HSE06 moved by 0.05 eV in VASP at the same structures (root mean square), by 0.2 in a cell four times as large, and by 0.2 with 60% more starts, which moved a mean of six sites by 0.1. Most hardly moved, and a few by 1 eV or more. Those starts moved HSE06's vertical levels by 0.4 eV, and formation energies in both HSE06 and r²SCAN by 0.2, apart from two sites in Si₃N₄. Where we compared them, HSE06's gaps of such cells lay from about 1.5 eV under measured ones (SiO₂ and AlN) to about 1 over (Nb₂O₅), so whether a level near an edge is in a real film's gap isn't settled.", "check_against_measurements": "We found no measured level of an identified defect in an amorphous nitride. In HSE06, eleven vertical levels in amorphous oxides were 0.9 eV from measured absorption, photoemission and detrapping energies (root mean square), which misses our bar of 0.6, though an absorption also has the attraction that these leave out. The error in a change was 1.2 eV, against 2.1 for predicting none. HSE06's thermodynamic levels in two silicate glasses failed against redox potentials in melts: under 80% of pairs were in order, and changes were worse than predicting none. A melt compensates each charge and these cells don't, and the errors follow the defect's charge, by about 1 eV for each unit.", "definitions": "A level is the Fermi level at which two relaxed charges are equal in energy, whatever barrier lies between them. A vertical level keeps the atoms of its first charge, and has no attraction between electron and hole. Each method's edges are its own highest filled and lowest empty levels of the same cell with nothing added. They can be tail states, and they and the film's own traps can lie on the miscoordinated atoms that a fast quench leaves. U is the level at which a charge gains an electron less that at which it loses one. It is given only at sites where every carrier is on or beside the defect, and the spin on the Sc changes in both steps with no bond between anions made or broken, so its mean needn't be the difference of the mean levels. A carrier counts as spread if under about half of it lies in a sphere of 15 atoms' volume. So small a cell can't hold a shallow, hydrogen-like state. A state with no unpaired electron is spin-restricted. Each method has its own state of each charge, which is the lowest that it found, except that one with a spread carrier has to be 0.7 eV lower to count, and one with a carrier trapped elsewhere 0.5 eV. Charges that weren't tried can be lower, as the film itself can trap further carriers. A bond is any contact within 0.45 Å of the covalent radii's sum that no third atom bridges at over 80°. Formation energies have the Fermi level at the method's own valence edge, and exchange atoms with hcp Sc and Si. They leave out what the glass itself gained, where undoing the defect shows a gain. If the Sc held all the change, its formal valence would be the charge plus 4. An atom's spin or share is that in its Voronoi cell.", "charges_tried": ["0", "−1"], "site": "2 of 6", "place_angstrom": [4.16, 0.69, 3.67], "bonds_of_the_Si_that_was_there_in_r2scan": "N at 1.74, O at 1.78, N at 1.82, N at 1.84, N at 1.87 Å", "the_host_cells_atoms_by_number_of_bonds_in_r2scan": {"N": {"3": 44}, "O": {"2": 21, "3": 1}, "Si": {"4": 43, "5": 1}}, "structure_before_relaxing_made_from_the_r2scan_host": {"lattice_angstrom": [[11.263, -0.016, 0.034], [-0.017, 10.903, 0.056], [0.034, 0.056, 10.665]], "positions_angstrom": {"N1": [6.02, 0.72, 3.54], "N2": [8.65, 7.94, 7.77], "N3": [4.71, 7.51, 4.01], "N4": [7.74, 3.04, 8.18], "N5": [6.32, 3.41, 5.76], "N6": [2.37, 7.29, 5.45], "N7": [6.5, 10.7, 0.97], "N8": [9.62, 5.68, 1.91], "N9": [10.69, 3.6, 8.2], "N10": [6.73, 6.62, 5.93], "N11": [1.25, 10.53, 1.09], "N12": [2.36, 8.03, 0.31], "N13": [1.79, 3.39, 8.07], "N14": [4.74, 6.95, 9.86], "N15": [2.64, 7.97, 8.29], "N16": [6.69, 5.69, 8.48], "N17": [4.61, 8.49, 6.54], "N18": [7.08, 6.24, 0.83], "N19": [3.99, 10.61, 2.2], "N20": [11.16, 1.14, 9.6], "N21": [6.16, 3.87, 10.51], "N22": [10.05, 3.63, 3.53], "N23": [0.13, 8.1, 6.72], "N24": [7.45, 0.67, 6.04], "N25": [9.88, 1.01, 4.5], "N26": [3.45, 3.3, 0.99], "N27": [0.91, 2.76, 0.24], "N28": [10.05, 10.53, 7.37], "N29": [9.3, 9.41, 5.38], "N30": [0.41, 9.38, 9.29], "N31": [7.08, 8.58, 10.02], "N32": [9.05, 10.04, 9.87], "N33": [0.37, 3.45, 5.36], "N34": [3.88, 5.75, 7.33], "N35": [4.93, 4.99, 4.56], "N36": [2.87, 6.47, 2.73], "N37": [0.07, 6.18, 4.13], "N38": [4.34, 9.75, 10.13], "N39": [4.14, 2.52, 3.79], "N40": [4.3, 4.11, 8.98], "N41": [4.5, 10.82, 5.25], "N42": [9.05, 2.83, 6.14], "N43": [6.81, 9.15, 4.66], "N44": [0.33, 7.7, 1.61], "O45": [0.87, 5.58, 6.73], "O46": [2.13, 9.99, 6.81], "O47": [8.67, 4.71, 10.08], "O48": [5.34, 8.25, 1.4], "O49": [2.15, 9.01, 3.32], "O50": [10.62, 1.09, 1.84], "O51": [9.45, 7.24, 10.31], "O52": [1.65, 5.37, 0.57], "O53": [4.24, 11.06, 7.78], "O54": [6.55, 0.19, 8.98], "O55": [9.15, 7.69, 3.39], "O56": [7.66, 3.94, 2.01], "O57": [3.64, 3.22, 6.32], "O58": [5.13, 4.85, 2.14], "O59": [8.9, 5.35, 7.1], "O60": [8.79, 10.11, 2.89], "O61": [8.21, 1.54, 2.19], "O62": [2.38, 0.68, 3.57], "O63": [4.5, 1.57, 9.88], "O64": [5.68, 2.27, 1.63], "O65": [7.86, 5.13, 4.17], "O66": [1.39, 3.97, 2.74], "Si67": [9.17, 3.78, 7.54], "Si68": [4.98, 9.83, 1.1], "Si69": [5.76, 7.96, 5.31], "Si70": [3.78, 10.08, 6.59], "Si71": [7.27, 4.25, 9.29], "Si72": [7.35, 10.28, 10.2], "Si73": [10.47, 6.95, 2.75], "Si74": [2.31, 10.43, 2.49], "Si75": [7.44, 2.35, 6.53], "Si76": [3.55, 8.22, 9.74], "Si77": [7.74, 6.49, 7.34], "Si78": [1.84, 6.79, 1.35], "Si79": [8.65, 8.37, 9.45], "Si80": [8.77, 5.95, 0.44], "Si81": [2.97, 7.76, 3.92], "Si82": [6.52, 4.7, 1.21], "Si83": [4.6, 3.12, 10.29], "Si84": [6.26, 10.78, 5.0], "Si85": [4.7, 3.4, 5.12], "Si86": [1.82, 3.86, 1.15], "Si87": [3.39, 7.29, 6.86], "Si88": [8.44, 8.99, 4.02], "Si89": [8.8, 4.58, 2.96], "Si90": [10.44, 10.63, 9.03], "Si91": [3.3, 4.08, 7.65], "Si92": [0.54, 2.77, 9.19], "Si93": [6.69, 1.04, 2.08], "Si94": [9.17, 0.13, 5.87], "Si95": [4.92, 0.19, 9.16], "Si96": [4.42, 5.98, 3.3], "Si97": [4.96, 5.7, 8.7], "Si98": [6.57, 5.06, 5.15], "Si99": [0.39, 1.11, 0.57], "Si100": [9.43, 0.71, 2.86], "Si101": [6.05, 7.44, 0.16], "Si102": [0.29, 4.42, 3.88], "Si103": [0.62, 4.0, 6.96], "Si104": [0.92, 8.96, 0.34], "Si105": [0.73, 6.83, 5.68], "Si106": [1.29, 8.92, 7.8], "Si107": [9.85, 8.82, 6.84], "Si108": [4.48, 3.11, 2.29], "Si109": [10.15, 2.64, 4.91], "Sc110": [4.16, 0.69, 3.67]}}, "gap_in_hse06_ev": 4.63, "gap_in_r2scan_ev": 3.67, "levels": [{"charges": "0/−1", "above_valence_edge_in_hse06_ev": 1.11, "below_conduction_edge_in_hse06_ev": 3.51, "above_valence_edge_in_r2scan_ev": 0.58, "notes_on_hse06": ["Here the spin changes on the atoms beside the Sc, and hardly on the Sc itself."]}], "vertical_levels": [{"from_charge": "0", "to_charge": "−1", "above_valence_edge_in_hse06_ev": 2.15, "below_conduction_edge_in_hse06_ev": 2.48}, {"from_charge": "−1", "to_charge": "0", "above_valence_edge_in_hse06_ev": 0.25, "below_conduction_edge_in_hse06_ev": 4.38}], "states_in_hse06": [{"charge": "0", "unpaired_electrons": 1, "carriers": "on or beside the defect", "lowest_of_the_charges_tried_at_fermi_levels": "below 1.11 eV", "formation_energy_in_r2scan_ev": 0.29, "bonds_of_the_added_Sc": "O at 1.99, N at 2.03, N at 2.06, N at 2.12, N at 2.29 Å", "atoms_with_most_spin": [{"atom": "N1", "spin": 0.75, "from_the_added_atom_angstrom": 2.3, "bonds": "Si at 1.68, Si at 1.70, Sc at 2.29 Å"}], "other_minima": [{"uncorrected_energy_over_this_in_hse06_ev": 0.48, "unpaired_electrons": 1}], "unpaired_electrons_tried_in_either_method": [1], "starts": {"HSE06": 3, "r²SCAN": 9}, "largest_force_ev_per_angstrom": 0.014, "relaxed_positions_of_atoms_that_moved_over_0.15_angstrom": {"N11": [1.14, 10.44, 0.97], "N19": [3.84, 10.47, 2.15], "N35": [5.01, 5.13, 4.59], "N39": [4.07, 2.8, 3.82], "N41": [4.64, 10.82, 5.54], "O53": [4.03, 11.04, 7.97], "O62": [1.89, 0.69, 3.31], "Si70": [3.81, 10.02, 6.74], "Si74": [2.16, 10.36, 2.39], "Si85": [4.73, 3.55, 5.15], "Sc110": [3.8, 0.76, 3.85]}}, {"charge": "−1", "unpaired_electrons": 0, "lowest_of_the_charges_tried_at_fermi_levels": "above 1.11 eV", "formation_energy_in_r2scan_ev": 0.86, "correction_included_in_hse06_ev": 0.19, "bonds_of_the_added_Sc": "N at 2.01, O at 2.04, N at 2.09, N at 2.11, N at 2.19 Å", "unpaired_electrons_tried_in_either_method": [0], "starts": {"HSE06": 1, "r²SCAN": 7}, "largest_force_ev_per_angstrom": 0.015, "relaxed_positions_of_atoms_that_moved_over_0.15_angstrom": {"N11": [1.14, 10.45, 0.99], "N19": [3.83, 10.43, 2.14], "N35": [5.02, 5.14, 4.58], "N39": [4.0, 2.86, 3.8], "N41": [4.63, 10.77, 5.5], "O53": [4.06, 11.03, 7.95], "O62": [1.95, 0.72, 3.3], "Si70": [3.82, 10.02, 6.72], "Si74": [2.17, 10.37, 2.41], "Si85": [4.73, 3.55, 5.12], "Sc110": [3.93, 0.77, 3.79]}}]}